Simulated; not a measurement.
{"series": "on hydroxylated monoclinic HfO₂(-111), with 2.3 terminal OH and 2.3 bridging OH per nm²: HfI₄ loses one I after another, the first as it arrives from the gas", "what_changes": "the number of ligands already lost", "about": "These values are gathered from the members' own records, and the series may have further members that aren't given here. A pair of members is compared in the methods that have both. The methods disagree on it if two put it in opposite orders, each by more than any stated margin, and it's otherwise too close to tell if one is within that margin. Signs are counted likewise. A percentage is null where the mean size is within the margin. Agreement between methods doesn't show that they're right.", "quantities": [{"quantity": "the largest rise on the whole way from the reactants to the products, any desorption included, in eV", "methods_and_checks": ["Plane-wave PAW DFT on slabs in the DFT code, with no zero-point terms. A learned potential proposed the structures, r²SCAN+rVV10 converged them, and any other method is a single point on those. This sort of step missed our check against measurements. Against 4 measured apparent activation energies, of silanes with silica's OH and of water with Al–CH₃, with zero-point terms added, r²SCAN+rVV10 was off by 0.27 eV on average (31% of their mean size), and too low in 2. On the same structures the error was 0.26 eV (30%) in HSE06-D3(BJ), 0.28 eV (33%) in rev-vdW-DF2, 0.48 eV (56%) in RPBE. Of 5 differences over 0.3 eV between those cases, r²SCAN+rVV10 had the right sign in 3, and was off by 0.45 eV (55%) on average. One reference was measured in supercritical CO₂, and one is our slope through two measured rates. No barrier of a metal precursor, or on a nitride, was checked. As a rough test of energies, one molecule's ligand exchanges in r²SCAN+rVV10 released this share of a whole cycle's measured heat, which includes the film's condensation: 72% for Al₂O₃. RPBE has no dispersion term, so can put a state that dispersion binds, as it does a large adsorbed molecule, far too high. The methods' agreement is therefore also counted without it."], "members": [{"member": "0", "note": "Its own record lists a doubt. Its largest rise ends at a product far above its lowest.", "r²SCAN+rVV10": 1.35, "HSE06-D3(BJ)": 1.63, "rev-vdW-DF2": 1.08, "ωB97M-V": 1.44}, {"member": "1", "r²SCAN+rVV10": 1.94, "HSE06-D3(BJ)": 2.15, "rev-vdW-DF2": 1.66, "RPBE": 1.08, "ωB97M-V": 2.07}], "agreement": {"margin": 0.03, "all methods but RPBE": {"on_each_member's_sign": {"agree": 2, "disagree": 0}, "on_each_pair's_order": {"agree": 1, "disagree": 0}}, "all methods": {"on_each_member's_sign": {"agree": 2, "disagree": 0}, "on_each_pair's_order": {"agree": 1, "disagree": 0}}, "HSE06-D3(BJ) against r²SCAN+rVV10": {"on_each_member's_sign": {"agree": 2, "disagree": 0}, "on_each_pair's_order": {"agree": 1, "disagree": 0}, "mean_difference": 0.245, "mean_absolute_difference_as_percent_of_the_mean_size": 14.9, "mean_absolute_difference_in_changes_between_members_as_percent_of_their_mean_size": 11.9}, "rev-vdW-DF2 against r²SCAN+rVV10": {"on_each_member's_sign": {"agree": 2, "disagree": 0}, "on_each_pair's_order": {"agree": 1, "disagree": 0}, "mean_difference": -0.275, "mean_absolute_difference_as_percent_of_the_mean_size": 16.7, "mean_absolute_difference_in_changes_between_members_as_percent_of_their_mean_size": 1.7}, "ωB97M-V against r²SCAN+rVV10": {"on_each_member's_sign": {"agree": 2, "disagree": 0}, "on_each_pair's_order": {"agree": 1, "disagree": 0}, "mean_difference": 0.11, "mean_absolute_difference_as_percent_of_the_mean_size": 6.7, "mean_absolute_difference_in_changes_between_members_as_percent_of_their_mean_size": 6.8}}}, {"quantity": "the reaction energy, in eV", "methods_and_checks": ["Plane-wave PAW DFT on slabs in the DFT code, with no zero-point terms. A learned potential proposed the structures, r²SCAN+rVV10 converged them, and any other method is a single point on those. This sort of step missed our check against measurements. Against 4 measured apparent activation energies, of silanes with silica's OH and of water with Al–CH₃, with zero-point terms added, r²SCAN+rVV10 was off by 0.27 eV on average (31% of their mean size), and too low in 2. On the same structures the error was 0.26 eV (30%) in HSE06-D3(BJ), 0.28 eV (33%) in rev-vdW-DF2, 0.48 eV (56%) in RPBE. Of 5 differences over 0.3 eV between those cases, r²SCAN+rVV10 had the right sign in 3, and was off by 0.45 eV (55%) on average. One reference was measured in supercritical CO₂, and one is our slope through two measured rates. No barrier of a metal precursor, or on a nitride, was checked. As a rough test of energies, one molecule's ligand exchanges in r²SCAN+rVV10 released this share of a whole cycle's measured heat, which includes the film's condensation: 72% for Al₂O₃. RPBE has no dispersion term, so can put a state that dispersion binds, as it does a large adsorbed molecule, far too high. The methods' agreement is therefore also counted without it."], "members": [{"member": "0", "note": "Its own record lists a doubt. Its largest rise ends at a product far above its lowest.", "r²SCAN+rVV10": -2.18, "HSE06-D3(BJ)": -2.58, "rev-vdW-DF2": -1.75, "RPBE": -0.34, "ωB97M-V": -2.54}, {"member": "1", "r²SCAN+rVV10": 1.83, "HSE06-D3(BJ)": 2.04, "rev-vdW-DF2": 1.54, "RPBE": 0.8, "ωB97M-V": 1.98}], "agreement": {"margin": 0.03, "all methods but RPBE": {"on_each_member's_sign": {"agree": 2, "disagree": 0}, "on_each_pair's_order": {"agree": 1, "disagree": 0}}, "all methods": {"on_each_member's_sign": {"agree": 2, "disagree": 0}, "on_each_pair's_order": {"agree": 1, "disagree": 0}}, "HSE06-D3(BJ) against r²SCAN+rVV10": {"on_each_member's_sign": {"agree": 2, "disagree": 0}, "on_each_pair's_order": {"agree": 1, "disagree": 0}, "mean_difference": -0.095, "mean_absolute_difference_as_percent_of_the_mean_size": 15.2, "mean_absolute_difference_in_changes_between_members_as_percent_of_their_mean_size": 15.2}, "rev-vdW-DF2 against r²SCAN+rVV10": {"on_each_member's_sign": {"agree": 2, "disagree": 0}, "on_each_pair's_order": {"agree": 1, "disagree": 0}, "mean_difference": 0.07, "mean_absolute_difference_as_percent_of_the_mean_size": 18.0, "mean_absolute_difference_in_changes_between_members_as_percent_of_their_mean_size": 18.0}, "ωB97M-V against r²SCAN+rVV10": {"on_each_member's_sign": {"agree": 2, "disagree": 0}, "on_each_pair's_order": {"agree": 1, "disagree": 0}, "mean_difference": -0.105, "mean_absolute_difference_as_percent_of_the_mean_size": 12.7, "mean_absolute_difference_in_changes_between_members_as_percent_of_their_mean_size": 12.7}, "RPBE against r²SCAN+rVV10": {"on_each_member's_sign": {"agree": 2, "disagree": 0}, "on_each_pair's_order": {"agree": 1, "disagree": 0}, "mean_difference": 0.405, "mean_absolute_difference_as_percent_of_the_mean_size": 71.6, "mean_absolute_difference_in_changes_between_members_as_percent_of_their_mean_size": 71.6}}}]}